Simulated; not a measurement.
{"formula": "YZnF5", "space_group": "C2/c", "property": "phonon spectrum", "method": {"name": "harmonic phonons by finite displacements in r²SCAN", "program": "The DFT code for the forces and phonopy 4.13 for the interpolation, with our own scripts for the force constants and sums", "known_error": "In our tests of r²SCAN on insulators without moments, the highest optical frequency at Γ, without any longitudinal shift, was typically 1.3% from the measured one (91 crystals) and the entropy at 298 K 1.2% (62), with nine in ten within about 6 and 4%, but one soft polar mode was 30% too low."}, "notes": ["The force constants are from frozen waves at 6 distinct wavevectors, on a superlattice that is at least 11 Å across.", "The LO–TO splitting is from Born charges and ε∞ found by perturbation theory with r²SCAN.", "The optical frequencies at Γ are without the shift of the longitudinal modes.", "The sums over the modes are given whether or not the crystal survives to each temperature, and leave out anharmonicity and thermal expansion.", "An instability between the calculated wavevectors could be missed, as could a weak one to a uniform strain.", "The Debye temperature is that of a Debye spectrum with the same mean frequency, and can lie far from the usual one, which rests on the sound waves.", "The dispersion's lines are in the reciprocal axes of the conventional cell, and run from Γ up to the wave that doubles the primitive cell. A point with * is interpolated, which is least sure for the lowest branches, and can make a real mode imaginary. At ζ = 0 the longitudinal modes have their shift for that direction.", "Wavevectors q are in the reciprocal axes of the conventional cell.", "The remaining notes are on the crystal's structure and ground state.", "The gap of a halide in r²SCAN is typically 25 to 35% too narrow, by our tests."], "values": {"has_imaginary_modes": false, "highest_frequency_cm-1": 621, "optical_frequencies_at_gamma_cm-1": [46, 56, 82, 98, 103, 110, 129, 135, 141, 160, 169, 174, 176, 189, 191, 192, 202, 206, 224, 238, 239, 251, 269, 274, 275, 276, 286, 336, 338, 345, 350, 390, 401, 416, 469, 490, 542, 544, 555], "highest_longitudinal_frequency_at_gamma_cm-1": 621, "frequencies_at_zone_boundary_cm-1": {"q = (1/2, 1/2, 0)": [31, 69, 78, 80, 85, 93, 113, 120, 124, 128, 131, 144, 150, 155, 157, 160, 163, 171, 185, 186, 228, 234, 240, 249, 260, 261, 268, 276, 280, 307, 312, 345, 376, 384, 384, 421, 452, 478, 486, 549, 560, 567], "q = (1, 0, 0)": [44, 49, 63, 72, 91, 92, 112, 123, 128, 134, 137, 138, 162, 165, 167, 174, 178, 180, 188, 193, 197, 211, 228, 243, 250, 266, 277, 280, 293, 334, 336, 337, 350, 364, 405, 422, 440, 470, 490, 541, 554, 565], "q = (0, 0, 1/2)": [68, 68, 70, 70, 75, 75, 89, 89, 120, 120, 130, 130, 163, 163, 168, 168, 197, 197, 212, 212, 221, 221, 236, 236, 254, 254, 272, 272, 291, 291, 336, 336, 381, 381, 412, 412, 430, 430, 542, 542, 556, 556], "q = (1/2, 1/2, 1/2)": [69, 81, 86, 88, 91, 99, 102, 108, 110, 120, 133, 134, 140, 146, 169, 172, 191, 194, 198, 207, 210, 217, 228, 232, 243, 249, 273, 282, 293, 294, 341, 341, 376, 399, 404, 407, 434, 453, 517, 537, 551, 571], "q = (1, 0, 1/2)": [80, 80, 92, 92, 108, 108, 112, 112, 120, 120, 140, 140, 152, 152, 164, 164, 174, 174, 192, 192, 200, 200, 241, 241, 265, 265, 285, 285, 296, 296, 328, 328, 388, 388, 391, 391, 451, 451, 516, 516, 570, 570]}, "dispersion_cm-1": {"(ζ, 0, 0)": {"ζ = 0": [0, 0, 0, 46, 56, 82, 98, 103, 110, 129, 135, 141, 160, 171, 174, 176, 191, 191, 192, 202, 224, 238, 238, 251, 253, 269, 274, 276, 277, 286, 336, 338, 345, 351, 390, 401, 416, 469, 542, 544, 555, 621], "ζ = 1/2*": [34, 37, 46, 76, 85, 89, 100, 116, 125, 128, 137, 138, 142, 158, 164, 175, 183, 187, 192, 207, 211, 229, 241, 243, 266, 273, 278, 280, 284, 289, 336, 337, 352, 357, 393, 404, 464, 470, 487, 528, 567, 601], "ζ = 1": [44, 49, 63, 72, 91, 92, 112, 123, 128, 134, 137, 138, 162, 165, 167, 174, 178, 180, 188, 193, 197, 211, 228, 243, 250, 266, 277, 280, 293, 334, 336, 337, 350, 364, 405, 422, 440, 470, 490, 541, 554, 565]}, "(0, ζ, 0)": {"ζ = 0": [0, 0, 0, 46, 56, 82, 98, 107, 110, 135, 141, 160, 164, 169, 174, 186, 189, 192, 192, 202, 206, 227, 238, 239, 251, 269, 274, 275, 276, 295, 338, 345, 351, 390, 401, 410, 469, 474, 490, 544, 549, 555], "ζ = 1/2*": [57, 59, 73, 82, 91, 96, 105, 114, 123, 127, 133, 142, 147, 149, 156, 165, 182, 184, 197, 202, 213, 217, 221, 232, 241, 264, 269, 282, 303, 311, 312, 343, 384, 394, 397, 411, 462, 475, 492, 538, 543, 565], "ζ = 1": [44, 49, 63, 72, 91, 92, 112, 123, 128, 134, 137, 138, 162, 165, 167, 174, 178, 180, 188, 193, 197, 211, 228, 243, 250, 266, 277, 280, 293, 334, 336, 337, 350, 364, 405, 422, 440, 470, 490, 541, 554, 565]}, "(0, 0, ζ)": {"ζ = 0": [0, 0, 0, 46, 56, 82, 101, 103, 118, 129, 141, 155, 160, 170, 174, 176, 190, 191, 192, 202, 208, 224, 238, 251, 269, 272, 274, 276, 277, 286, 336, 345, 351, 390, 401, 408, 416, 476, 542, 544, 545, 555], "ζ = 1/4*": [36, 45, 52, 60, 67, 80, 94, 103, 115, 128, 129, 146, 146, 158, 177, 184, 195, 196, 207, 209, 215, 223, 228, 236, 264, 268, 271, 274, 283, 292, 333, 342, 364, 388, 407, 410, 416, 461, 542, 543, 551, 557], "ζ = 1/2": [68, 68, 70, 70, 75, 75, 89, 89, 120, 120, 130, 130, 163, 163, 168, 168, 197, 197, 212, 212, 221, 221, 236, 236, 254, 254, 272, 272, 291, 291, 336, 336, 381, 381, 412, 412, 430, 430, 542, 542, 556, 556]}}, "density_of_states": {"bin_width_cm-1": 40, "percent_of_modes": [0, 7, 13, 13, 13, 10, 10, 6, 5, 6, 4, 3, 2, 4, 3, 0]}, "mean_frequency_cm-1": 249, "mean_frequency_by_element_cm-1": {"Y": 199, "Zn": 199, "F": 269}, "debye_temperature_of_the_mean_frequency_K": 478, "widest_gap_cm-1": 0, "zero_point_energy_meV_per_atom": 46.3, "vibrational_free_energy_meV_per_atom": {"50 K": 46, "100 K": 43, "200 K": 29, "298 K": 6, "600 K": -105, "1000 K": -310}, "vibrational_entropy_J_per_K_mol_atoms": {"50 K": 2.3, "100 K": 7.9, "200 K": 18.6, "298 K": 26.7, "600 K": 42.8, "1000 K": 55.2}, "isochoric_heat_capacity_J_per_K_mol_atoms": {"50 K": 4.9, "100 K": 11.7, "200 K": 18.8, "298 K": 21.6, "600 K": 24.0, "1000 K": 24.6}, "isochoric_specific_heat_at_298_K_J_per_g_K": 0.607, "mean_on_site_force_constant_N_per_m": {"Y": 272, "Zn": 191, "F": 107}, "rms_displacement_along_one_axis_at_298_K_Å": {"Y": 0.078, "Zn": 0.085, "F": 0.137}, "rms_displacement_along_one_axis_at_0_K_Å": {"Y": 0.037, "Zn": 0.041, "F": 0.07}, "rms_displacement_by_axis_at_298_K_Å": {"Y": {"a": 0.074, "b": 0.082, "c": 0.08}, "Zn": {"a": 0.08, "b": 0.09, "c": 0.087}, "F": {"a": 0.137, "b": 0.134, "c": 0.14}}}, "structure": {"cell": {"a": 8.953, "b": 6.641, "c": 7.505, "beta": 114.47}, "sites": [["Y", "4e", 0, 0.4451, 0.25], ["Zn", "4a", 0, 0, 0], ["F", "4e", 0, 0.1073, 0.25], ["F", "8f", 0.0108, 0.3134, 0.9648], ["F", "8f", 0.2391, 0.0275, 0.6247]], "relaxed_in": "r²SCAN", "starting_structure": "a calculated one from the Alexandria database"}, "ground_state": {"method": "r²SCAN", "program": "dft", "energy_above_hull_meV_per_atom": 65, "magnetic_order": "none"}, "notes_on_the_results": {"notes": ["The zone's boundary is listed only where a wave doubles the cell. The softest mode there has 100% of its kinetic energy on F. F moves furthest.", "The spectrum has no gap wider than 6 cm⁻¹."]}, "run_times": {"this_property": ["r²SCAN single point, 27 runs (14 atoms, 4×4×4 k-mesh): 12 to 33 s each on 4 vCPUs, summing to 8.9 min.", "r²SCAN single point, 81 runs (28 atoms, 32 k-points): 7 to 14 s each on 16 vCPUs (AMD EPYC), summing to 14 min.", "r²SCAN DFPT permittivity and Born charges with their ground state (14 atoms, 48 k-points, further k-points of its own for the field's response): 12 s on 16 vCPUs (AMD EPYC).", "phonopy, phonon spectrum and thermal properties from given force constants (14 atoms): 4 s on 4 vCPUs (AMD EPYC).", "phonopy, phonon density of states from given force constants (14 atoms): 2 s on 4 vCPUs (AMD EPYC).", "phonopy, phonon dispersion from given force constants (14 atoms): 2 s on 4 vCPUs (AMD EPYC).", "Together these used 4.4 vCPU-hours."]}}